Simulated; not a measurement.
{"step": "Ge–H + H on an anion → bare Ge + H₂, in a cell of charge +1", "site": "a dangling bond on Ge, backed by two Si and one Ge", "place": "0.9 Å into the Si₀.₂₅Ge₀.₇₅ from interface 1, relaxed Si₀.₂₅Ge₀.₇₅(001) under SiO₂", "stack": "SiO₂ on relaxed Si₀.₂₅Ge₀.₇₅(001)", "series": ["H that takes the H off one passivated site (at H106, a dangling bond on Ge, backed by two Si and one Ge) in a stack of SiO₂ on relaxed Si₀.₂₅Ge₀.₇₅(001), by that H", "the step X–H + H on an anion → bare X + H₂, in a cell of charge +1 (X is the site's own atom), at the dangling bonds in a stack of SiO₂ on relaxed Si₀.₂₅Ge₀.₇₅(001)", "X–H + H on an anion → bare X + H₂, in a cell of charge +1 (X is the site's own atom), at the dangling bond that H106 leaves in a stack of SiO₂ on relaxed Si₀.₇₅Ge₀.₂₅(001), and in stacks of the same bonding, by the channel's share of Ge"], "model": "The clean cell has 212 atoms and is 11.2 × 11.2 Å in the plane. It repeats 18 Å of Si₀.₂₅Ge₀.₇₅ and 12 Å of amorphous SiO₂, with no vacuum. In the plane the Si₀.₂₅Ge₀.₇₅ has r²SCAN's lattice constant (a = 5.611 Å). The alloy is ordered, but its atoms that bond to the film's anions are all Si, and those that bear H are Ge. Its band edges are those of a 16-atom cell of another order, which in r²SCAN lay within 0.06 eV (about 10% of the gap) of the mean of six random 64-atom ones. The film is one small, fully bonded network of about 2.2 g/cm³, which stands in for the glass. The channel's atoms with one, two and three bonds to O number 5, 2 and 1 at interface 1, and 4, 3 and 2 at interface 2. The cell has the bonds of a model of SiO₂ on relaxed Si₀.₅Ge₀.₅(001). That is one of 48 networks that were annealed by switching bonds under a model of springs, with four H atoms on chosen sorts of site. The learned potential PET-MAD relaxed the lowest, and r²SCAN chose among eight for a low energy, a clean gap, a small field in the channel and a usual density. The cell was aged until 47 anneals and pushes with PET-MAD proposed nothing that r²SCAN put 0.01 eV lower. r²SCAN then relaxed its atoms and its period. A real interface has many local structures, and this is only one. The alloy's order has two planes of pure Ge and two of half Ge in turn, which a trend with depth will follow.", "method": "Plane-wave PAW DFT in our DFT code, with waves that fade out about a cutoff of 510 eV and end at 561, the one k-point (¼, ¼, ¼) and 0.01 eV of Gaussian smearing. A model of springs sketched routes for this step, with its possible partners and the sides from which they meet. A learned potential followed those, and proposed 4 routes. The meta-GGA r²SCAN took a single point at each one's top, and relaxed the ends of each, with all atoms free in a fixed lattice. It ran a climbing-image nudged elastic band of five inner images on 2 of them, and the one with about the lowest top is given, with a preference for the named bonds and for low ends. The screened hybrid HSE06 then relaxed that route's ends and band again. The values in the double range-separated hybrid HISS are single points on HSE06's structures. A charge's periodic images are removed by this study's own solution of Komsa and Pasquarello's model for layered dielectrics. A band edge is the bulk's in the same functional, lined up by the potential in its layer. Every functional's start, top and end were solved with a search for lower electronic states. This is one step at one site of one model, and another mechanism can be lower. The energies have no vibrations, tunnelling or temperature.", "known_errors": "Against 10 measured activation energies of H₂'s reaction with dangling bonds and of the H's loss, with zero-point terms, HSE06 was 0.35 eV off on average (16% of their size). That missed our marks, but beat predicting no change between like cases. The others' mean misses were: HISS 0.36 eV (17%), r²SCAN 0.39 eV (18%). At the Si and Ge of a channel, its barriers counted from H₂ in the gas were on average 0.33 eV too low (21%), and its energies to free an H atom 0.48 eV too high (18%). Some of the measured barriers count from H₂ dissolved in the oxide, which could move that first error by 0.1 eV (6%) either way. Those are all in Si, SiGe, SiC or SiO₂, and no other material's, passivant's or step's energy was checked. This stack's HSE06 barrier for electrons from Si₀.₂₅Ge₀.₇₅ into amorphous SiO₂, as a mean over its interfaces, is 0.81 eV (26%) under one laboratory's measurement. In 162 cases drawn at random, a wider search from another seed found a top over 0.1 eV lower in r²SCAN for 11, by up to 1.05 eV (65% of its barrier). In 124 cases, VASP's r²SCAN barrier on the same structures differed by 0.01 eV on average (0.9%). A site alone was relaxed once from the clean stack's structure, with no search for lower forms. ", "notes": ["In r²SCAN another route's start, with the reactants placed otherwise, lies 0.48 eV under this one's, so the barrier from there is that much higher."], "conventions": "The reaction energy is the end's less the start's. Each is this route's own local minimum, with the reactants or the products side by side, and their lowest form can lie well under it. Atoms keep their numbers in the clean stack, but for added ones and the site's own H, which follow those, and z runs across the layers. Each near atom is given in one periodic image, so a bond may cross the cell's edge. An IAO charge is an atom's charge in our DFT code's intrinsic atomic orbitals. This thin cell's gap is wider than the bulk's, so it can hold a carrier on atoms that it would leave in a thick layer.", "bonds_in_HSE06": {"broken": ["Ge102–H213", "O158–H214"], "formed": ["H213–H214"]}, "barrier_eV": {"HSE06": 0.32, "HISS": 0.41, "r²SCAN": 0.24}, "reverse_barrier_eV": {"HSE06": 0.48, "HISS": 0.5, "r²SCAN": 0.51}, "reaction_energy_eV": {"HSE06": -0.15, "HISS": -0.09, "r²SCAN": -0.28}, "eV over the neutral dangling bond alone, H₂ in the gas and a hole at the valence edge of Si₀.₂₅Ge₀.₇₅": {"start": {"HSE06": 0.53, "HISS": 0.34, "r²SCAN": 0.84}, "top": {"HSE06": 0.85, "HISS": 0.75, "r²SCAN": 1.08}, "end": {"HSE06": 0.38, "HISS": 0.24, "r²SCAN": 0.56}}, "agreement_of_the_functionals": {"spread_of_the_barrier": "0.17 eV, or 53% of HSE06's barrier", "all_give_the_reaction_energy_one_sign": true}, "paths": {"HSE06": {"distance_along_it_angstrom": [0.0, 0.43, 0.84, 1.32, 1.74, 2.3, 2.46], "uncorrected_energy_eV": [0.0, 0.04, 0.34, 0.1, -0.03, -0.1, -0.1], "lengths_angstrom": {"Ge102–H213": [1.57, 1.58, 1.72, 1.94, 2.06, 2.16, 2.17], "O158–H214": [0.99, 1.01, 1.32, 1.78, 2.06, 2.42, 2.52], "H213–H214": [1.71, 1.47, 0.97, 0.79, 0.77, 0.77, 0.77]}}, "r²SCAN": {"distance_along_it_angstrom": [0.0, 0.36, 0.79, 1.21, 1.65, 2.16, 2.58], "uncorrected_energy_eV": [0.0, 0.02, 0.26, 0.06, -0.11, -0.2, -0.22], "lengths_angstrom": {"Ge102–H213": [1.57, 1.58, 1.72, 1.92, 2.09, 2.25, 2.33], "O158–H214": [0.99, 1.01, 1.3, 1.71, 2.01, 2.32, 2.59], "H213–H214": [1.7, 1.53, 0.98, 0.8, 0.77, 0.76, 0.76]}}}, "hydrogen's_vibrations_in_r²SCAN": {"moving_atoms_with_all_others_held": ["H213", "H214"], "harmonic_modes_per_cm": {"start": [494, 624, 640, 1162, 1882, 3062], "top": ["751i", 522, 1025, 1180, 1505, 1587], "end": [134, 221, 244, 347, 427, 4157]}, "zero_point_energy_to_add_eV": {"barrier": {"H": -0.127, "D": -0.09}, "reverse_barrier": {"H": 0.018, "D": 0.013}, "reaction_energy": {"H": -0.145, "D": -0.102}}}, "rates": {"about": "Estimates as (kT/h) exp(−barrier/kT), with any zero-point term above, and with no entropy or tunnelling. They are for atoms that already lie as at that end, so the supply of a reactant isn't in them. A barrier under 0.15 eV has none, nor has a path with no top between its ends, or an end that is held or that lies over a dip. The isotope ratio is from the harmonic partition functions of the modes above. An error of 0.1 eV is a factor of 18 at 125 °C, and of 6 at 400 °C.", "forward at 125 °C": {"log10_per_second": {"HSE06": 10.5, "HISS": 9.3}, "spread_in_decades": 1.2, "rate_over_that_with_D_for_every_moving_H": 3.5}, "forward at 400 °C": {"log10_per_second": {"HSE06": 11.7, "HISS": 11.0}, "spread_in_decades": 0.7, "rate_over_that_with_D_for_every_moving_H": 2.3}, "reverse at 125 °C": {"log10_per_second": {"HSE06": 6.6, "HISS": 6.4, "r²SCAN": 6.2}, "spread_in_decades": 0.4, "rate_over_that_with_D_for_every_moving_H": 2.0}, "reverse at 400 °C": {"log10_per_second": {"HSE06": 9.4, "HISS": 9.3, "r²SCAN": 9.2}, "spread_in_decades": 0.2, "rate_over_that_with_D_for_every_moving_H": 2.0}}, "electrons_in_HSE06": {"gap of Si₀.₂₅Ge₀.₇₅, eV": 0.83, "start": {"iao_charges": {"H213": -0.09, "H214": 0.41, "Ge102": -0.11, "O158": -0.75}}, "top": {"iao_charges": {"H213": -0.06, "H214": 0.27, "Ge102": 0.02, "O158": -0.84}}, "end": {"iao_charges": {"H213": 0.05, "H214": 0.08, "Ge102": 0.14, "O158": -0.94}, "localised orbitals over the valence edge of Si₀.₂₅Ge₀.₇₅": [{"eV": 0.55, "spin": "both", "filling": 0.0, "largest_shares": {"Ge102": 0.33, "H213": 0.07, "H214": 0.06}}]}}, "ends_in_HSE06": {"start": [{"atom": "H213", "bonds_angstrom": {"Ge102": 1.572}}, {"atom": "H214", "bonds_angstrom": {"O158": 0.988}}, {"atom": "Ge102", "bonds_angstrom": {"H213": 1.572, "Si105": 2.403, "Si94": 2.415, "Ge91": 2.496}, "bond_angles_degrees": [102.4, 106.7, 108.2, 109.7, 109.9, 118.6]}, {"atom": "O158", "bonds_angstrom": {"H214": 0.988, "Si133": 1.718, "Si113": 1.756}, "bond_angles_degrees": [113.8, 117.5, 126.6]}], "end": [{"atom": "H213", "bonds_angstrom": {"H214": 0.767}}, {"atom": "H214", "bonds_angstrom": {"H213": 0.767}}, {"atom": "Ge102", "bonds_angstrom": {"Si94": 2.418, "Si105": 2.421, "Ge91": 2.479}, "bond_angles_degrees": [111.6, 115.0, 124.4]}, {"atom": "O158", "bonds_angstrom": {"Si133": 1.616, "Si113": 1.626}, "bond_angles_degrees": [128.2]}]}, "near_atoms_in_HSE06_angstrom": {"start": {"H214": [0.16, 0.26, 0.33], "H213": [-0.47, -0.93, -0.73], "O158": [0.74, 0.87, 0.85], "Ge102": [-1.55, 0.01, -1.39], "Si133": [2.37, 0.34, 0.96], "Si113": [0.13, 2.48, 1.18], "O155": [2.19, -1.21, 1.11], "O209": [-1.43, 2.27, 0.99], "Si105": [-2.57, 1.25, 0.4], "Ge91": [-0.15, 1.58, -2.73], "O189": [3.16, 0.81, -0.33], "O182": [0.88, 3.35, 0.08], "O188": [2.78, 1.0, 2.33], "O150": [-3.27, 0.56, 1.68], "O195": [1.69, -3.4, -0.03], "O190": [0.54, 2.81, 2.67], "Si99": [0.67, 3.57, -1.58], "O178": [-1.4, -3.63, 1.65], "Si97": [1.89, -3.38, -1.7], "O143": [-3.66, 2.1, -0.39], "Si94": [-2.97, -1.28, -2.86], "O212": [-2.95, -3.36, -0.53], "Ge89": [-0.07, -4.13, -2.86], "Si101": [-4.16, -2.73, -1.47]}, "top, those over 0.1 Å from the start": {"H214": [0.0, 0.0, 0.0], "H213": [-0.39, -0.71, -0.54], "O158": [0.69, 0.84, 0.75], "Ge102": [-1.61, 0.15, -1.41], "Si133": [2.27, 0.35, 0.92]}, "end, those over 0.1 Å from the start": {"H214": [-0.29, -1.05, -0.34], "H213": [-0.52, -1.53, -0.88], "O158": [0.72, 0.96, 0.81], "Ge102": [-1.69, 0.19, -1.49], "Si133": [2.23, 0.38, 0.94], "O155": [2.1, -1.2, 1.02], "Si105": [-2.53, 1.31, 0.48], "O182": [0.86, 3.45, 0.11], "O188": [2.81, 0.89, 2.34]}}, "other_routes_in_r²SCAN": ["Its top lies 0.11 eV over the given one's."], "run_times": ["r²SCAN relaxation in our DFT code (212 atoms): 55 s on 16 vCPUs (AMD EPYC).", "r²SCAN single point with a search for lower states in our DFT code, 5 runs (211 to 213 atoms): 140 to 334 s each on 16 vCPUs (AMD EPYC, AMD EPYC 9755, AMD EPYC 9R45).", "sketches of the reaction's routes from a model of springs: 3 s on 2 vCPUs (AMD EPYC).", "searches for saddles and their ends with a learned potential, and not DFT (213 atoms): 21 s on one shared H100.", "r²SCAN single point in our DFT code, 4 runs (213 atoms): 45 to 70 s each on 16 vCPUs (AMD EPYC, Intel Xeon 6975P-C).", "r²SCAN relaxation of a reaction's end in our DFT code, 9 runs (211 to 213 atoms): 135 to 353 s each on 16 vCPUs (AMD EPYC, AMD EPYC 9755, Intel Xeon, Intel Xeon 6975P-C).", "r²SCAN elastic band in our DFT code, 2 runs (213 atoms): 2,792 to 3,038 s each on 16 vCPUs (Intel Xeon).", "HSE06 relaxation in our DFT code (212 atoms): 328 s on 16 vCPUs (AMD EPYC).", "HSE06 single point with a search for lower states in our DFT code, 2 runs (211 to 212 atoms): 38 to 41 s each on one H200.", "HSE06 relaxation of a reaction's end in our DFT code, 2 runs (213 atoms): 344 to 1,535 s each on 16 vCPUs (Intel Xeon).", "HSE06 elastic band in our DFT code (213 atoms): 3,121 s on 32 vCPUs (Intel Xeon).", "HSE06 single point with a search for lower states in our DFT code, 3 runs (213 atoms): 654 to 1,075 s each on 32 vCPUs (AMD EPYC, Intel Xeon).", "HSE06 relaxation of a reaction's end in our DFT code (211 atoms): 23 s on one H100.", "HISS single point with a search for lower states in our DFT code, 3 runs (213 atoms): 1,443 to 1,641 s each on 32 vCPUs (AMD EPYC 9755, Intel Xeon).", "HISS single point with a search for lower states in our DFT code (212 atoms): 64 s on one H100.", "HISS single point with a search for lower states in our DFT code (211 atoms): 73 s on one H200.", "r²SCAN displacements of hydrogen in our DFT code, 3 runs (213 atoms): 524 to 1,040 s each on 16 vCPUs (Intel Xeon)."]}